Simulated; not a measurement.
{"formula": "RbTlHfS3", "space_group": "P2_1/m", "property": "refractive index and optical absorption", "method": {"name": "r²SCAN+rVV10 by independent particles, moved to HSE06's gap, without excitons, local fields, phonons or spin–orbit coupling", "program": "dft", "known_error": "In our tests on 54 crystals with direct gaps over 1.2 eV, it missed the refractive index measured below the gap by 3% on average, while Abbe numbers were about a quarter too high, and absorption near the edge was often only half the measured."}, "notes": ["If p, d or f levels of Tl form a band edge, spin–orbit coupling mixes them, which can brighten a weak or forbidden transition, though not one that parity forbids, and can shrink the spread between polarisations.", "The onsets share the error of HSE06's gap. In our tests on 150 semiconductors to which it gave 1 to 4 eV, HSE06 missed the measured gap by 0.3 eV on average, and was up to about 1 eV too narrow in ionic ones.", "Coordinates of k are in the reciprocal axes of the conventional cell.", "The remaining notes are on the crystal's structure and ground state.", "The gap in r²SCAN+rVV10 is typically 20 to 30% too narrow, by our tests."], "caution": "Some of these results are doubtful; see the notes after them.", "structure": {"cell": {"a": 7.972, "b": 3.778, "c": 10.394, "beta": 97.26}, "sites": [["Rb", "2e", 0.2444, 0.25, 0.4684], ["Tl", "2e", 0.962, 0.25, 0.8535], ["Hf", "2e", 0.5875, 0.25, 0.1639], ["S", "2e", 0.32, 0.25, 0.9831], ["S", "2e", 0.5453, 0.25, 0.718], ["S", "2e", 0.8627, 0.25, 0.2988]], "relaxed_in": "r²SCAN+rVV10", "starting_structure": "a calculated one from the Open Quantum Materials Database"}, "values": {"refractive_index_at_long_wavelengths": 2.56, "electronic_permittivity": 6.54, "refractive_index_at_589_nm": 2.83, "refractive_index_at_589_nm_by_polarisation": {"nearly perpendicular to the ab plane": 2.64, "along b": 2.91, "at 4° from a": 2.92}, "birefringence_at_long_wavelengths": 0.182, "birefringence_at_589_nm": 0.276, "abbe_number": null, "onset_of_direct_absorption_at_1_per_μm_eV": 2.29, "onset_above_band_gap_eV": 0.28, "onset_of_direct_absorption_at_10_per_μm_eV": 3.05, "direct_absorption_at_589_nm_per_μm": 0.086, "efficiency_of_an_ideal_solar_cell_0.5_μm_thick_by_direct_absorption_percent": 14.1}, "ground_state": {"method": "r²SCAN+rVV10", "program": "dft", "energy_above_hull_meV_per_atom": 4, "magnetic_order": "none"}, "notes_on_the_results": {"notes": ["Every transition is moved up by 0.46 eV, which makes the least direct gap 2.06 eV, as in HSE06. The band gap in HSE06 is 2.02 eV, and without phonons nothing is absorbed between the two.", "The transition across r²SCAN+rVV10's least direct gap, at the zone-boundary point k = (0.5, 0, 0), is forbidden or nearly so: its Kane energy 2|p|²/m is under 0.01 eV. The first transition at that point whose mean Kane energy is 1 eV or more lies 1.50 eV higher.", "Some polarisation reaches 1 per μm at 2.27 eV, and at 2.91 eV all of them do, a spread of 0.64 eV. The first polarisation lies at 28° from a and the last at 44° from a, 71° apart.", "Up to 9 eV, the mean ε₂, smoothed by 0.1 eV, has peaks of 9.1 at 4.2 eV, 7.4 at 6.2 eV and 7.5 at 6.9 eV.", "Light of 589 nm lies above the direct gap, so the index there is the real part of a complex one, which we haven't tested and which can change fast with the wavelength. The mean index rises by 0.2392 from 656 to 486 nm, for an Abbe number of 7.6, which doesn't count, since the crystal absorbs at or near those wavelengths.", "Sunlight (AM1.5G) offers 14.2 mA/cm² above the band gap of 2.02 eV, of which a film 500 nm thick on a mirror, with no reflection at its front, absorbs 9.0. With only the radiative loss of a perfect absorber with that gap, a film's efficiency would be 14.1%."]}, "run_times": {"this_property": ["HSE06 single point with band energies (12 atoms, 30 k-points, bands at 8 k-points): 34 s on 16 vCPUs (Intel Xeon).", "r²SCAN+rVV10 single point with independent-particle optics (12 atoms, 60 k-points, 30-point k-mesh for the optics, 133 bands, k·p interpolation between the k-points): 65 s on 4 vCPUs (Intel Xeon).", "r²SCAN+rVV10 single point with independent-particle optics (12 atoms, 60 k-points, 1 k-point for the optics, 32 empty bands): 30 s on 4 vCPUs (Intel Xeon).", "Together these used 15 vCPU-minutes."]}}